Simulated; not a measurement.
{"formula": "BaCa(CO3)2", "space_group": "P2_1/m", "property": "doping limits", "method": {"name": "r²SCAN supercells of the charged native defects, at one k-point, corrected for their size, and set against HSE06's band edges", "program": "VASP 6.6.1, with our DFT code for the band edges and the permittivity, and pydefect 0.10.1 for the correction", "known_error": "Where two crystals' limits differed by 0.75 eV or more, the one with the lower value had reached the higher measured carrier density in 26 of 26 p-type pairs, mostly against three oxides, and 36 of 47 n-type ones, and in wide gaps the limits can be too hopeful by 0.7 eV or more."}, "notes": ["A limit is the Fermi level at which the first of these native defects costs nothing, and says nothing of whether a dopant dissolves or is shallow.", "The remaining notes are on the crystal's structure and ground state.", "The gap in r²SCAN is typically 20 to 30% too narrow, by our tests."], "caution": "Some of these results are doubtful; see the notes after them.", "structure": {"cell": {"a": 6.541, "b": 5.249, "c": 8.094, "beta": 106.21}, "sites": [["Ba", "2e", 0.2102, 0.25, 0.3518], ["Ca", "2e", 0.3038, 0.25, 0.8767], ["C", "2e", 0.7478, 0.25, 0.399], ["C", "2e", 0.7531, 0.25, 0.8854], ["O", "2e", 0.64, 0.25, 0.5085], ["O", "2e", 0.9374, 0.25, 0.8638], ["O", "4f", 0.1923, 0.5382, 0.6538], ["O", "4f", 0.3475, 0.5394, 0.1064]], "relaxed_in": "r²SCAN", "starting_structure": "a measured one from the Crystallography Open Database"}, "values": {"host_band_gap_eV": 6.72, "p_type_limit_above_valence_band_eV": 0.45, "n_type_limit_below_conduction_band_eV": 2.19, "growth_for_these_limits": "the best for each doping", "are_only_lower_bounds": true}, "ground_state": {"method": "r²SCAN", "program": "our DFT code", "energy_above_hull_meV_per_atom": 0, "magnetic_order": "none"}, "notes_on_the_results": {"notes": ["The limits are from vacancies of Ba, Ca, C and O; the vacancy of a whole CO₃ ion; interstitial Ba, Ca, C and O; the antisites O on Ba, O on Ca, O on C, Ba on O, Ca on O and C on O. Of the sites of O, only three were calculated. Net charges are in brackets, with any spin. With its electrons paired, each is taken at its usual charges, or, if it has none, at growing charges of both signs, up to one that is too great for it, and beyond 4 only as far as its ions' full charges lead. Unpaired electrons are tried where one of those states has a level for them. A listed state needn't be the defect's stable one anywhere in the gap, and at a high charge may include carriers that the host traps beside it. No molecular ion was calculated as an interstitial. The supercell has 80 atoms, and its images lie 10.3 Å apart. There, at one mean-value k-point, away from Γ, VASP relaxed 130 defect structures with PBEsol, and then, with r²SCAN, each defect's best at each charge that it held. A relaxation stops, often at its first step in the second functional, once it is predicted to gain under 4 meV more in the first or 8 meV in the second, and that gain is counted. One that runs out of steps may have up to 50 meV left. The size correction (after Kumagai and Oba) uses a static permittivity of 7.4 to 9.6 by axis.", "Aligned by the mean electrostatic potential, HSE06's valence-band top lies 0.87 eV below r²SCAN's, and its conduction-band bottom 0.47 eV above r²SCAN's, whose gap is 5.38 eV with the supercell's settings. The chemical potentials are bounded by the crystal's competing phases, calculated in our DFT code with r²SCAN at 0 K, and by O₂ at 1000 K and 1 bar, with free energies from CODATA and the NIST-JANAF tables. Any lower form of its own formula is ignored.", "p-type limit: 0.45 eV, counted from the valence-band top into the gap. With the Fermi level there, the CO₃ vacancy (2+) and the O vacancy (2+) cost nothing. This is in the growth that favours p-type doping most, with chemical potentials, counted from the elements at 0 K, of −7.06 eV for Ba, −7.00 eV for Ca, −1.89 eV for C and −1.10 eV for O, in equilibrium with O₂ gas at 1000 K and 1 bar, solid BaCO₃ from the Materials Project and solid CO₂ from the Materials Project.", "In that growth, with the Fermi level at the valence-band top, the formation energies, in the order in which the donors would pin it, are −0.90 eV for the CO₃ vacancy (2+), −0.89 eV for the O vacancy (2+), 2.07 eV for Ca on O (4+), 2.92 eV for Ba on O (4+), 2.52 eV for Ca on O (3+, spin 1/2), 1.93 eV for interstitial Ca (2+), 3.34 eV for Ba on O (3+, spin 1/2), 2.41 eV for interstitial Ba (2+), 1.63 eV for the O vacancy (+, spin 1/2), 3.75 eV for Ca on O (2+), 4.41 eV for C on O (2+), 5.43 eV for Ba on O (2+), 3.03 eV for the CO₃ vacancy (+, spin 1/2), 5.56 eV for O on Ba (+, spin 1/2), 5.73 eV for interstitial Ca (+, spin 1/2), 6.25 eV for C on O (+, spin 1/2), 6.32 eV for interstitial Ba (+, spin 1/2) and 8.03 eV for Ca on O (+, spin 1/2). For interstitial C (4+), a lower form of Ba on O (4+), Ba on O (+), a lower form of Ca on O (4+) and C on O (4+) there is only a rough estimate from PBEsol, by which each would pin the Fermi level later. Around the CO₃ vacancy (2+), its 4 nearest Ba (at first 3.13 to 3.45 Å away) move about 0.2 Å outwards, and its 2 nearest Ca (at first 3.40 Å away) move about 0.25 Å outwards, counted from where the ion's middle was.", "n-type limit: 2.19 eV, counted from the conduction-band bottom into the gap. With the Fermi level there, interstitial O (2−) costs nothing. This is in the growth that favours n-type doping most, with chemical potentials, counted from the elements at 0 K, of −3.62 eV for Ba, −3.56 eV for Ca, 0.00 eV for C and −2.88 eV for O, in equilibrium with elemental C, solid BaCO₃ from the Materials Project and solid CaO from the Materials Project.", "In that growth, with the Fermi level at the conduction-band bottom, the formation energies, in the order in which the acceptors would pin it, are −4.38 eV for interstitial O (2−), −3.96 eV for the Ba vacancy (2−), −3.81 eV for the Ca vacancy (2−), −4.96 eV for the C vacancy (4−), −2.81 eV for O on Ca (3−, spin 1/2), −2.80 eV for the C vacancy (3−, spin 1/2), −2.76 eV for O on Ba (3−, spin 1/2), −1.96 eV for O on C (4−), −0.49 eV for C on O (2−), −0.16 eV for C on O (4−), −0.03 eV for interstitial O (−, spin 1/2), −0.08 eV for C on O (3−, spin 1/2), 0.02 eV for O on C (3−, spin 1/2), 0.60 eV for O on Ba (2−), 0.86 eV for O on Ca (2−), 1.15 eV for C on O (−, spin 1/2), 2.34 eV for O on C (2−), 2.17 eV for the Ba vacancy (−, spin 1/2), 5.54 eV for Ca on O (2−), 8.66 eV for Ba on O (2−), 5.38 eV for O on Ba (−, spin 1/2), 5.57 eV for O on Ca (−, spin 1/2), 5.79 eV for O on C (−, spin 1/2), 6.18 eV for Ca on O (−, spin 1/2) and 9.57 eV for Ba on O (−, spin 1/2). Where a defect costs more at a greater charge, by these energies it never takes that charge with the Fermi level in the gap. For O on Ba (4−), O on Ca (4−), a lower form of O on C (4−), O on C (6−), Ba on O (4−), Ba on O (3−) and Ca on O (4−) there is only a rough estimate from PBEsol, by which each would pin the Fermi level later. Interstitial O (2−) has 1 C at 1.38 Å.", "HSE06 often falls short in a gap this wide. DD-RSH-CAM, a hybrid whose exact exchange follows the crystal's screening in r²SCAN, puts the band edges 9.4 eV apart, by our DFT code and without spin–orbit coupling. In oxides that is often 0.5 eV or more too wide. With its edges in place of HSE06's, the same defects would give a p-type limit of 2.29 eV and an n-type limit of 3.07 eV. That can't be trusted across so large a difference, but the limits from HSE06 are probably too hopeful.", "O on Ba (2+), O on Ca (2+), O on Ca (+), O on C (2+), O on C (+), C on O (6+), C on O (5+) and the Ca vacancy (−) are left out, since each doesn't hold that charge here, and takes electrons from the valence band or from distant atoms. Whether a defect holds a charge was tested only in PBEsol or r²SCAN, so a state that is left out might be held with the Fermi level between r²SCAN's band edge and HSE06's. The p-type limit lies beyond r²SCAN's own band edge, so such a state could pin the Fermi level sooner. One of the runs for each of C on O (4+), C on O (6+) and O on Ba (4−) gave no usable energy, so a cheaper form may have been missed. A hole or an electron in a wide orbital that is made of a band's own states is taken to move with that band's edge from r²SCAN to HSE06. The formation energies above include that change, which is 0.87 eV for O on Ba (+, spin 1/2) and 0.87 eV for the Ba vacancy (−, spin 1/2).", "A self-trapped hole in the perfect crystal, which isn't counted here, costs nothing with the Fermi level 0.83 eV above the valence-band top, so by this method it pins the Fermi level there first."]}, "run_times": {"this_property": ["Our DFT code, r²SCAN single point (20 atoms, 36 k-points): 9 s on 4 vCPUs (AMD EPYC).", "Our DFT code, HSE06 single point with band energies (20 atoms, 24 k-points, bands at 2 k-points): 53 s on 16 vCPUs (AMD EPYC).", "Our DFT code, r²SCAN single point with band energies (20 atoms, 72 k-points, bands at 4 k-points): 15 s on 4 vCPUs (AMD EPYC).", "Our DFT code, r²SCAN DFPT Γ-point phonons, permittivity and Born charges with their ground state (20 atoms, 36 k-points, further k-points of its own for the field's response): 36 s on 16 vCPUs (AMD EPYC).", "pydefect, finite-size charge corrections, 171 runs: 1 to 3 s each on 4 vCPUs, summing to 6.1 min.", "Our DFT code, r²SCAN DFPT permittivity and Born charges with their ground state (20 atoms, 36 k-points, further k-points of its own for the field's response): 12 s on 16 vCPUs (AMD EPYC).", "Our DFT code, RPA@r²SCAN dielectric matrix at one q-point with its ground state (20 atoms, 2 k-points, 1,113 empty bands, 150 eV screening cutoff): 30 s on 16 vCPUs (AMD EPYC).", "Our DFT code, DD-RSH-CAM single point (20 atoms, 24 k-points): 56 s on 16 vCPUs (AMD EPYC).", "Our DFT code, DD-RSH-CAM's screened stand-in single point with band energies (20 atoms, 24 k-points, bands at 2 k-points): 1.8 min on 16 vCPUs (AMD EPYC).", "Its runs, timed or not, include those on the perfect crystal, and any on an element, but not those behind its hull of competing phases."]}}